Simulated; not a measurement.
{"formula": "Y4PdAl", "space_group": "F-43m", "property": "phonon-limited electrical resistivity", "method": {"name": "Harmonic phonons and their coupling to the electrons by linear response in r²SCAN, without spin–orbit coupling, and then the Boltzmann equation, whose result our own script scales to the converged plasma energy", "program": "dft", "known_error": "In our tests it gave 0.35 to 1.6 times the measured resistivities of 37 compounds, and typically 0.85 times."}, "notes": ["The mesh of phonons stands for a supercell 14 Å wide. The electrons' smearing of 0.4 eV, with which the phonons were calculated, can hide a weak charge-density wave. For the sums over the Fermi surface, the phonons and their coupling were interpolated onto a much denser mesh.", "Spin fluctuations are left out, and if they are strong here they would add to the resistivity.", "In our tests on 20 superconductors, λ in r²SCAN was typically 1.5 times the value inferred from experiment."], "caution": "Some of these results are doubtful; see the notes after them.", "values": {"resistivity_300K_microohm_cm": 240, "resistivity_rise_300K_percent_per_K": 0.35, "resistivity_77K_microohm_cm": 46, "resistivity_of_8nm_wire_along_best_of_three_axes_300K_microohm_cm": 270, "current_weighted_mean_free_path_300K_nm": 1.8, "drude_lifetime_300K_fs": 8.3, "electronic_thermal_conductivity_by_wiedemann_franz_300K_W_per_m_K": 3.1, "plasma_energy_eV": 1.6, "root_mean_square_fermi_speed_1e6_m_per_s": 0.17, "states_of_both_spins_at_fermi_level_per_eV_per_atom": 0.87, "electron_phonon_coupling_lambda": 0.52, "transport_electron_phonon_coupling": 0.51, "phonon_energy_below_which_half_of_the_transport_coupling_lies_meV": 11, "phonon_energy_below_which_half_of_the_resistivity_at_77K_lies_meV": 10}, "structure": {"cell": {"a": 13.625}, "sites": [["Y", "16e", 0.1054, 0.1054, 0.1054], ["Y", "24f", 0.3149, 0, 0], ["Y", "24g", 0.5576, 0.25, 0.25], ["Pd", "16e", 0.8946, 0.8946, 0.8946], ["Al", "16e", 0.3282, 0.3282, 0.3282]], "relaxed_in": "r²SCAN", "starting_structure": "a guess, made by putting other elements into another crystal's structure, and relaxing or resizing it with learned potentials"}, "ground_state": {"method": "r²SCAN", "program": "dft", "energy_above_hull_meV_per_atom": 0, "magnetic_order": "none"}, "notes_on_the_results": {"notes": ["The density of states is averaged over much less than 0.1 eV, and a mean over that range differs from it.", "In μΩ cm, the resistivity is 1207 times the transport coupling, λ_tr, over the square of the plasma energy in eV, times 0.98 for how fully 300 K excites the phonons, and times 0.97 for the rest: the current favours the states that scatter least, and the bands change within kT of the Fermi level. The rise with temperature and the value at 77 K are by Ziman's formula, which at 77 K lay 10 to 80% above the full Boltzmann equation in our tests.", "The mean free path is so short that a real crystal's resistivity would begin to saturate, below the value given. The wire is a square one along an edge of the cubic cell, whose walls scatter every electron diffusely. Wires in other directions may differ: in our two tests on cubic metals, they gave up to 7% more in NiAl, and about twice as much in ReO₃.", "The mean free path isn't scaled to the converged plasma energy, and its convergence with the mesh for the Fermi surface wasn't checked. With an eighth of the points on the mesh for the Fermi surface, the resistivity comes out 11% lower, and the wire's differs by 12%. The density of states on the mesh for the Fermi surface is 4% above the converged one, so λ is probably about as much too high. The figure that is given for the states at the Fermi level is the converged one, and not the mesh's. The phonons' own mesh wasn't refined. At q = (0.5, 0.5, 0.5) in the reciprocal axes of the cell that is given, where a distortion would double the primitive cell, the phonons are merely interpolated, so an instability there could be missed."]}, "run_times": {"this_property": ["r²SCAN single point, 2 runs (24 atoms): 16 s (16 k-points) and 42 s (5×5×5 k-mesh) on 4 vCPUs (Intel Xeon).", "r²SCAN relaxation (24 atoms, 4×4×4 k-mesh, 3 steps): 15 s on 16 vCPUs (Intel Xeon).", "r²SCAN DFPT electron–phonon coupling with its ground state, Boltzmann resistivity and Eliashberg equations (24 atoms, 32 k-points, 4-point q-mesh, 864-point fine k- and q-mesh): 7.4 h on 60 vCPUs (Intel Xeon).", "Together these used 447 vCPU-hours."]}}